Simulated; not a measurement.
{"material": "amorphous SiO₂/largely crystalline HfO₂ with an oxide layer of 75% Ca and 25% In", "family": "dipole layers between amorphous silica and largely crystalline hafnia", "design": {"dopant": "In", "codopant": "Ca", "share": 75}, "added_cations_1e14_per_cm2": {"Ca": 5.44, "In": 1.81}, "method": "Learned potentials made this structure. NEP89 quenched the two films, and PET-MAD relaxed them, and then, with every mass set to 25 u, melted the middle of the stack at 5000 K, held it at 3200 K for 4.5 ps, cooled it to 1400 K in 9 ps and then to 100 K, and relaxed it. r²SCAN at 500 eV (PAW, Γ point, dipole correction) then relaxed it for up to 12 steps, towards 0.12 eV/Å. Atoms tagged 0 stayed where the potentials put them, and those tagged 2 moved as one body. The undoped stacks' and crystalline oxides' values were calculated beforehand in the DFT code, with the same PAW files. A threshold shift is the vacuum step of a blank, which is the same stack with a layer of HfO₂, less this stack's.", "check_against_measurements": "This method missed its check: for six elements, differences between mean shifts were 0.32 V off, where 0.25 was allowed and predicting no change gives 0.44. That supports a large change's direction, and not its size. The other quantities are unchecked. No measured shift was compared for Ca. No measured shift was compared for In.", "limits": "There is no silicon channel, gate metal or fixed charge, and the layer was put at the interface by hand. The potentials have no explicit long-range electrostatics. PET-MAD's energies favour large dipoles more than r²SCAN's do, so it probably exaggerates differences between layers. The slab's free faces can set its gap. The melt's height is fixed by an assumed volume for each oxide, which the added thickness mostly repeats.", "note": "This is one small glass. Its step scatters from glass to glass by 0.6 to 1.2 V, depending on the layer, so only the mean of many is a prediction. A state's shares are as the DFT code divides it among the atoms, and another division would give other shares.", "zero_of_the_shifts": "The blank only adds HfO₂ to HfO₂, which should shift nothing, yet its vacuum step lies 0.26 ± 0.05 V from that of the stack with no layer, for an unknown cause. So the zero of these shifts is unsure by about that much, and those from the blank were mostly more negative than the measured ones.", "threshold_shift_of_all_cells_V": {"mean": -0.703, "standard_error": 0.071, "cells": 127, "mean_from_the_stack_with_no_layer": -0.442}, "r2SCAN": {"vacuum_step_hafnia_less_silica_eV": -0.902, "slab_gap_eV": 4.457, "highest_filled_state_shares": {"O": 0.95, "Si": 0.04, "Hf": 0.0, "Ca": 0.01, "In": 0.0}, "lowest_empty_state_shares": {"O": 0.41, "Si": 0.0, "Hf": 0.57, "Ca": 0.01, "In": 0.01}, "threshold_shift_V": -0.521, "largest_force_left_eV_per_angstrom": 0.116, "dopants": {"Ca": {"effective_coordination_number": 4.64, "oxygen_bond_angstrom": 2.347, "share_of_its_oxygens_on_Si": 0.55, "share_of_its_oxygens_on_Hf": 0.5}, "In": {"effective_coordination_number": 5.26, "oxygen_bond_angstrom": 2.138, "share_of_its_oxygens_on_Si": 0.6, "share_of_its_oxygens_on_Hf": 0.5}}, "Si_O_Si_bridges": 41, "oxygens_on_one_Si": 14, "O_O_bonds": 0}, "structure_from_the_learned_potentials": {"cell_angstrom": [10.5, 10.5, 29.0], "elements": "O O Si O O O O O O Si Si O Si Si Si O O O Si O O O Si O O O Si Si O O Si O O O Si O Si O O Si O O O O O Si O Si O Si Si O O Si Si Si O O O O O Si O O O O Si Si O O O O Hf Hf O Hf O O Hf O Hf O O Hf Hf O Hf O Hf O O O O O O Hf O O O O O Hf O Hf O O Hf Hf O O Hf O O O O O O O O O Hf O O O O Hf O O Hf Hf Hf O O Hf O Hf Hf O O O O O Hf O O Ca Ca O O In Ca Ca O O O Ca O O In O Ca", "tags": "10000100011111010100010000011110100100011101110110011100100100010010101011121212111122212122221111112211112121212221212212112212111122222222112211111111111111111", "positions_angstrom": [[5.263, 4.463, 10.278], [2.27, 1.735, 8.517], [4.449, 5.534, 6.319], [8.019, 7.15, 5.327], [8.524, 3.012, 6.551], [0.204, 7.752, 13.847], [5.318, 6.712, 5.578], [0.569, 9.319, 8.767], [6.514, 10.289, 7.817], [2.996, 0.81, 9.686], [1.277, 8.456, 14.924], [5.794, 8.943, 9.894], [1.065, 5.245, 11.938], [5.703, 3.53, 14.181], [6.81, 8.898, 8.634], [9.966, 5.417, 12.38], [5.598, 1.404, 5.954], [8.335, 9.032, 9.246], [6.651, 0.181, 6.219], [6.735, 7.722, 7.524], [9.37, 0.597, 7.97], [8.435, 1.554, 13.126], [8.494, 4.187, 7.664], [1.124, 5.967, 8.442], [9.398, 8.479, 7.018], [2.342, 7.92, 7.296], [1.857, 1.486, 6.929], [0.076, 4.935, 9.305], [4.562, 0.954, 10.171], [4.385, 3.692, 15.047], [8.897, 6.17, 11.423], [7.057, 4.287, 8.364], [5.734, 1.941, 13.48], [2.818, 5.676, 6.225], [5.484, 4.293, 8.709], [2.092, 0.808, 11.022], [4.62, 2.615, 6.452], [8.17, 0.663, 5.782], [8.886, 5.684, 7.248], [5.305, 10.142, 10.912], [1.651, 4.326, 13.165], [2.262, 9.514, 14.163], [1.88, 10.378, 6.697], [4.279, 9.656, 12.043], [0.911, 4.286, 10.554], [9.551, 8.657, 12.998], [4.791, 5.529, 7.914], [1.015, 3.342, 14.326], [6.654, 0.274, 11.6], [1.972, 9.331, 7.93], [1.638, 6.504, 6.976], [9.496, 6.008, 9.911], [2.898, 3.525, 18.508], [6.334, 4.356, 11.488], [9.27, 1.555, 6.647], [6.573, 7.714, 5.905], [10.412, 9.715, 12.168], [0.367, 1.914, 6.37], [4.869, 4.063, 5.719], [7.047, 2.897, 11.389], [4.868, 2.918, 8.053], [9.285, 6.987, 6.365], [3.149, 9.836, 8.922], [7.429, 5.521, 11.404], [9.59, 3.572, 8.692], [6.321, 9.27, 5.432], [7.001, 1.622, 12.409], [9.541, 9.507, 8.274], [1.236, 1.816, 13.766], [3.066, 2.214, 6.132], [1.812, 6.594, 11.66], [0.346, 6.641, 5.974], [4.92, 4.285, 19.35], [8.272, 4.134, 19.502], [10.487, 8.564, 19.282], [3.154, 0.646, 22.136], [8.058, 7.793, 19.062], [8.403, 9.737, 21.657], [4.692, 9.637, 19.466], [6.652, 7.332, 23.671], [10.024, 1.608, 18.152], [8.69, 10.44, 17.874], [10.061, 5.641, 20.079], [6.622, 1.481, 18.115], [10.153, 5.893, 22.147], [3.149, 4.519, 23.621], [8.406, 3.229, 23.244], [8.517, 9.201, 14.128], [4.904, 8.48, 23.242], [8.319, 5.441, 17.98], [1.404, 7.009, 21.855], [4.902, 1.764, 21.851], [4.904, 7.012, 21.853], [3.151, 9.77, 23.604], [2.902, 8.777, 18.759], [8.593, 9.553, 19.651], [8.289, 2.67, 17.93], [5.343, 7.877, 19.001], [10.115, 0.517, 20.003], [1.954, 7.265, 15.733], [10.152, 7.332, 23.67], [3.153, 5.892, 22.148], [10.084, 1.568, 16.149], [1.437, 4.54, 19.49], [9.38, 7.426, 16.542], [1.365, 0.737, 17.905], [6.652, 5.896, 22.144], [3.517, 2.868, 16.595], [10.157, 2.079, 23.664], [6.747, 0.17, 19.868], [8.403, 8.483, 23.242], [5.038, 5.508, 17.75], [8.408, 4.488, 21.664], [1.407, 1.763, 21.845], [1.399, 9.735, 21.657], [6.569, 2.989, 19.735], [6.656, 9.775, 23.614], [7.139, 0.793, 16.066], [4.909, 9.736, 21.658], [10.158, 4.521, 23.622], [1.531, 9.97, 19.461], [3.153, 2.076, 23.671], [6.609, 5.532, 19.92], [5.215, 2.831, 17.695], [4.899, 4.485, 21.665], [4.903, 3.228, 23.246], [1.044, 5.795, 17.951], [6.654, 4.522, 23.616], [6.605, 6.786, 17.993], [8.528, 9.206, 16.103], [9.854, 6.842, 18.423], [3.195, 5.57, 20.004], [8.402, 7.012, 21.853], [10.155, 0.644, 22.138], [6.653, 2.082, 23.667], [1.404, 8.479, 23.242], [6.653, 0.646, 22.139], [3.156, 7.329, 23.673], [10.153, 9.773, 23.612], [8.405, 1.763, 21.851], [10.355, 3.231, 19.304], [3.186, 0.47, 20.096], [1.406, 3.228, 23.243], [1.404, 4.484, 21.662], [6.765, 8.277, 16.494], [10.473, 1.35, 11.844], [2.094, 8.753, 11.796], [9.989, 3.782, 14.579], [8.755, 7.67, 11.978], [8.461, 2.333, 15.136], [0.086, 5.85, 15.378], [5.303, 10.07, 15.707], [1.773, 3.554, 15.751], [5.517, 4.472, 12.865], [3.44, 1.106, 15.648], [3.354, 1.008, 13.077], [0.29, 9.422, 15.839], [5.125, 0.093, 17.816], [1.394, 0.646, 15.649], [7.057, 3.784, 14.96], [3.114, 6.822, 17.733]]}, "structure_after_r2SCAN": {"cell_angstrom": [10.5, 10.5, 29.0], "elements": "O O Si O O O O O O Si Si O Si Si Si O O O Si O O O Si O O O Si Si O O Si O O O Si O Si O O Si O O O O O Si O Si O Si Si O O Si Si Si O O O O O Si O O O O Si Si O O O O Hf Hf O Hf O O Hf O Hf O O Hf Hf O Hf O Hf O O O O O O Hf O O O O O Hf O Hf O O Hf Hf O O Hf O O O O O O O O O Hf O O O O Hf O O Hf Hf Hf O O Hf O Hf Hf O O O O O Hf O O Ca Ca O O In Ca Ca O O O Ca O O In O Ca", "tags": "10000100011111010100010000011110100100011101110110011100100100010010101011121212111122212122221111112211112121212221212212112212111122222222112211111111111111111", "positions_angstrom": [[5.256, 4.446, 10.28], [2.27, 1.735, 8.517], [4.449, 5.534, 6.319], [8.019, 7.15, 5.327], [8.524, 3.012, 6.551], [0.276, 7.53, 13.841], [5.318, 6.712, 5.578], [0.569, 9.319, 8.767], [6.514, 10.289, 7.817], [2.989, 0.8, 9.688], [1.376, 8.204, 14.902], [5.763, 8.9, 9.857], [1.111, 5.081, 11.913], [5.752, 3.423, 14.132], [6.81, 8.898, 8.634], [10.007, 5.244, 12.332], [5.598, 1.404, 5.954], [8.333, 9.038, 9.248], [6.651, 0.181, 6.219], [6.735, 7.722, 7.524], [9.37, 0.597, 7.97], [8.449, 1.442, 13.045], [8.494, 4.187, 7.664], [1.124, 5.967, 8.442], [9.398, 8.479, 7.018], [2.342, 7.92, 7.296], [1.857, 1.486, 6.929], [0.106, 4.899, 9.289], [4.557, 0.935, 10.172], [4.425, 3.542, 14.994], [8.945, 6.055, 11.417], [7.057, 4.287, 8.364], [5.756, 1.874, 13.375], [2.818, 5.676, 6.225], [5.484, 4.293, 8.709], [2.095, 0.771, 11.018], [4.62, 2.615, 6.452], [8.17, 0.663, 5.782], [8.886, 5.684, 7.248], [5.308, 10.11, 10.874], [1.67, 4.087, 13.094], [2.338, 9.285, 14.142], [1.88, 10.378, 6.697], [4.315, 9.602, 12.02], [0.97, 4.208, 10.481], [9.662, 8.48, 13.005], [4.791, 5.529, 7.914], [1.033, 3.113, 14.265], [6.685, 0.224, 11.494], [1.972, 9.331, 7.93], [1.638, 6.504, 6.976], [9.548, 5.975, 9.907], [2.926, 3.24, 18.414], [6.357, 4.308, 11.463], [9.27, 1.555, 6.647], [6.573, 7.714, 5.905], [10.543, 9.512, 12.165], [0.367, 1.914, 6.37], [4.869, 4.063, 5.719], [7.063, 2.85, 11.319], [4.868, 2.918, 8.053], [9.285, 6.987, 6.365], [3.149, 9.836, 8.922], [7.462, 5.454, 11.351], [9.59, 3.572, 8.692], [6.321, 9.27, 5.432], [7.026, 1.564, 12.32], [9.541, 9.507, 8.274], [1.266, 1.587, 13.727], [3.066, 2.214, 6.132], [1.888, 6.424, 11.701], [0.346, 6.641, 5.974], [4.995, 3.985, 19.267], [8.344, 3.838, 19.404], [10.526, 8.283, 19.221], [3.221, 0.315, 22.042], [8.094, 7.504, 18.971], [8.471, 9.407, 21.564], [4.752, 9.318, 19.373], [6.72, 7.002, 23.577], [10.071, 1.318, 18.069], [8.715, 10.166, 17.796], [10.122, 5.34, 19.99], [6.66, 1.188, 18.034], [10.221, 5.563, 22.054], [3.217, 4.189, 23.527], [8.474, 2.898, 23.15], [8.638, 9.085, 14.106], [4.972, 8.15, 23.148], [8.402, 5.149, 17.89], [1.472, 6.679, 21.761], [4.97, 1.433, 21.757], [4.971, 6.681, 21.759], [3.219, 9.439, 23.51], [2.939, 8.479, 18.685], [8.643, 9.254, 19.566], [8.343, 2.386, 17.84], [5.352, 7.562, 18.802], [10.168, 0.23, 19.905], [2.092, 7.013, 15.672], [10.219, 7.001, 23.576], [3.221, 5.562, 22.054], [10.105, 1.266, 16.056], [1.497, 4.257, 19.396], [9.472, 7.152, 16.483], [1.423, 0.477, 17.819], [6.72, 5.565, 22.051], [3.573, 2.654, 16.512], [10.225, 1.748, 23.57], [6.794, -0.141, 19.788], [8.471, 8.153, 23.149], [5.126, 5.174, 17.644], [8.476, 4.157, 21.571], [1.475, 1.433, 21.752], [1.466, 9.404, 21.563], [6.642, 2.691, 19.652], [6.723, 9.445, 23.52], [7.146, 0.585, 15.996], [4.976, 9.406, 21.564], [10.226, 4.191, 23.528], [1.592, 9.69, 19.369], [3.221, 1.745, 23.577], [6.669, 5.238, 19.818], [5.237, 2.518, 17.638], [4.967, 4.155, 21.571], [4.97, 2.898, 23.152], [1.106, 5.529, 17.858], [6.722, 4.192, 23.522], [6.678, 6.477, 17.865], [8.634, 8.93, 16.067], [9.913, 6.564, 18.37], [3.266, 5.266, 19.911], [8.47, 6.682, 21.76], [10.223, 0.314, 22.044], [6.721, 1.751, 23.573], [1.471, 8.148, 23.148], [6.721, 0.316, 22.045], [3.224, 6.999, 23.58], [10.22, 9.443, 23.519], [8.472, 1.432, 21.757], [10.419, 2.946, 19.196], [3.256, 0.161, 20.0], [1.474, 2.897, 23.15], [1.471, 4.153, 21.569], [6.866, 7.996, 16.392], [10.473, 1.147, 11.843], [2.196, 8.576, 11.823], [10.016, 3.558, 14.528], [8.811, 7.538, 12.0], [8.476, 2.117, 15.104], [0.26, 5.565, 15.434], [5.369, 9.779, 15.621], [1.802, 3.339, 15.682], [5.587, 4.434, 12.866], [3.502, 0.908, 15.558], [3.405, 0.926, 13.046], [0.402, 9.143, 15.852], [5.184, -0.224, 17.73], [1.457, 0.401, 15.59], [7.106, 3.611, 14.926], [3.23, 6.538, 17.681]]}, "run_times": ["melt and quench of 2 cells with the learned potential PET-MAD, 64 runs (161 atoms): 2,178 to 7,550 s each on 4 vCPUs (AMD EPYC, Intel Xeon).", "r²SCAN relaxation, 127 runs (161 atoms): 115 to 838 s each on 16 vCPUs (AMD EPYC, Intel Xeon).", "HSE06 single point, 4 runs (161 atoms): 594 to 730 s each on 16 vCPUs (AMD EPYC)."]}